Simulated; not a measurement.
{"formula": "KNaCuF6", "space_group": "P312", "property": "refractive index and optical absorption", "method": {"name": "r²SCAN by independent particles, moved to HSE06's gap, without excitons, local fields, phonons or spin–orbit coupling", "program": "dft", "known_error": "We have no test on magnets, and in our tests on 54 other crystals with direct gaps over 1.2 eV, it missed the refractive index measured below the gap by 3% on average."}, "notes": ["HSE06 can hold up moments and open a false gap in a compound of more than divalent copper that is really a metal.", "The onsets share the error of HSE06's gap. In our tests on 44 magnetic insulators of 3d metals, HSE06 missed the measured gap, mostly an edge of absorption, by 0.7 eV on average, and was usually too wide.", "Coordinates of k are in the reciprocal axes of the conventional cell.", "The remaining notes are on the crystal's structure and ground state.", "r²SCAN can choose the wrong magnetic order, or give one to a crystal that really has none."], "caution": "Some of these results are doubtful; see the notes after them.", "values": {"refractive_index_at_long_wavelengths": 1.61, "electronic_permittivity": 2.58, "refractive_index_at_589_nm": 1.89, "refractive_index_at_589_nm_by_polarisation": {"across c": 1.88, "along c": 1.93}, "birefringence_at_long_wavelengths": 0.034, "birefringence_at_589_nm": 0.07, "abbe_number": null, "onset_of_direct_absorption_at_1_per_μm_eV": 2.1, "onset_above_band_gap_eV": 0.03, "onset_of_direct_absorption_at_10_per_μm_eV": 3.47, "direct_absorption_at_589_nm_per_μm": 2.1, "efficiency_of_an_ideal_solar_cell_0.5_μm_thick_by_direct_absorption_percent": 7.0}, "structure": {"cell": {"a": 5.526, "c": 5.425}, "sites": [["K", "1a", 0, 0, 0], ["Na", "1d", "1/3", "2/3", 0.5], ["Cu", "1f", "2/3", "1/3", 0.5], ["F", "6l", 0.4001, 0.0595, 0.6926]], "relaxed_in": "r²SCAN", "starting_structure": "a calculated one from the Alexandria database"}, "ground_state": {"method": "r²SCAN", "program": "dft", "energy_above_hull_meV_per_atom": 39, "magnetic_order": "ferromagnetic", "kind_of_order_is_decided_in_this_method": false}, "notes_on_the_results": {"notes": ["Every transition is moved up by 1.68 eV, which makes the least direct gap 2.10 eV, as in HSE06. The band gap in HSE06 is 2.06 eV, and without phonons nothing is absorbed between the two.", "The transition across r²SCAN's least direct gap, at a point near k = (0.37, −0.19, 0.37), is forbidden or nearly so: its Kane energy 2|p|²/m is under 0.01 eV. No transition at that point up to 3.0 eV higher has a mean Kane energy of 1 eV.", "Up to 9 eV, the mean ε₂, smoothed by 0.1 eV, has peaks of 2.8 at 4.3 eV, 2.1 at 5.0 eV, 5.9 at 5.7 eV and 6.0 at 6.3 eV.", "Light of 589 nm lies above the direct gap, so the index there is the real part of a complex one, which we haven't tested and which can change fast with the wavelength. The mean index rises by 0.0101 from 656 to 486 nm, for an Abbe number of 89.5, which doesn't count, since the crystal absorbs at or near those wavelengths.", "Sunlight (AM1.5G) offers 13.2 mA/cm² above the band gap of 2.06 eV, of which a film 500 nm thick on a mirror, with no reflection at its front, absorbs 4.4. With only the radiative loss of a perfect absorber with that gap, a film's efficiency would be 7.0%. That is as uncertain as the absorption near the edge.", "The shift exceeds the gap that it corrects, so the strength of the absorption near the edge is uncertain. Where that absorption is strong, the index is uncertain too, even at long wavelengths. In a magnet one shift for all transitions is crude, and those within an ion's own shell, which colour many such crystals, are missing. Its magnetic order, with its orbitals, has less symmetry than the given structure, and so adds to any difference between polarisations. Domains, or warmth, would average that part out.", "The order of its spins splits polarisations that the given structure makes alike, so the spread of the onsets is unsure, and the birefringence may owe something to that order.", "The remaining notes are on the crystal's structure and ground state.", "The magnetic order is undecided, since the lowest states are too close to rank with confidence.", "A distortion to a lower symmetry strains the crystal by up to 2.8% and shifts atoms by up to 0.08 Å, which is averaged out in the structure that is given.", "Without a U, the gap in r²SCAN of a compound with moments on an open d shell can be several times too narrow."]}, "run_times": {"this_property": ["HSE06 single point with band energies (9 atoms, 4×4×4 k-mesh, bands at 2 k-points, spin-polarised): 21 s on 16 vCPUs (AMD EPYC).", "r²SCAN single point with independent-particle optics (9 atoms, 300 k-points, 71 bands, k·p interpolation between the k-points, spin-polarised): 55 s on 16 vCPUs (Intel Xeon).", "r²SCAN single point with independent-particle optics (9 atoms, 300 k-points, 1 k-point for the optics, 12 empty bands, spin-polarised): 41 s on 16 vCPUs (Intel Xeon).", "Together these used 31 vCPU-minutes."]}}